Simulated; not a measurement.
{"formula": "TlCuZn2Br6", "space_group": "C2/c", "property": "relaxed structure and formation energy", "method": {"name": "r²SCAN+rVV10", "program": "our DFT code"}, "notes": ["The values with spin–orbit coupling rest on a further run, with no atom moved. All the others leave it out. In our tests on six compounds, our DFT code and VASP differed by 0.01 eV per atom on average in the coupling's effect on the formation energy.", "The hull is built from a list of measured and predicted phases of these elements, in the same method. Most of those were relaxed by a learned potential and then loosely by DFT, which in a few left the potential's cell as it was.", "In our tests the cohesive energies of 22 transition metals missed by 0.4 eV per atom on average, and a compound carries its elements' errors in proportion.", "Without spin–orbit coupling, which lowers free atoms of Tl, Pb, Bi and Po, the cohesive energy is too high.", "A label such as Br1 counts that element's sites, in the structure's order.", "The formation energy is relative to hcp Tl, fcc Cu, hcp Zn and solid Br₂.", "Our list of phases has no other structure of this formula, so none was compared.", "r²SCAN binds monovalent Cu in halides too weakly against divalent Cu and the metal, by 0.3 to 0.5 eV for each Cu atom in our tests against measurement. So it makes the real CuCl, CuBr and CuI unstable, and halides with less Cu too stable.", "r²SCAN+rVV10 puts Cu's and Ag's filled d levels too high, so such a compound's gap is typically 1 to 2 eV too narrow, and can close.", "With spin–orbit coupling a gap in r²SCAN+rVV10 is usually too narrow, so it needn't be nearer the real one than the gap without."], "caution": "Some of these results are doubtful; see the notes after them.", "structure": {"cell": {"a": 13.222, "b": 15.02, "c": 6.299, "beta": 99.66}, "sites": [["Tl", "4e", 0, 0.1039, 0.25], ["Cu", "4e", 0, 0.6642, 0.25], ["Zn", "8f", 0.1891, 0.4207, 0.2274], ["Br", "8f", 0.1095, 0.2895, 0.0621], ["Br", "8f", 0.1313, 0.086, 0.7428], ["Br", "8f", 0.1316, 0.4331, 0.5806]], "relaxed_in": "r²SCAN+rVV10", "before_relaxation": {"source": "a calculated one from the Alexandria database", "space_group": "C2/c", "cell": {"a": 14.208, "b": 15.07, "c": 7.04, "beta": 107.52}, "sites": [["Tl", "4e", 0, 0.1084, 0.25], ["Cu", "4e", 0, 0.6915, 0.25], ["Zn", "8f", 0.1956, 0.4343, 0.1965], ["Br", "8f", 0.124, 0.2921, 0.0378], ["Br", "8f", 0.1281, 0.0736, 0.7197], ["Br", "8f", 0.1312, 0.4363, 0.4876]]}}, "values": {"formation_energy_eV_per_atom": -0.811, "energy_above_hull_meV_per_atom": 65, "cohesive_energy_eV_per_atom": 2.68, "band_gap_eV": 2.6, "gap_is_direct": false, "least_direct_gap_eV": 2.64, "density_g_per_cm3": 4.73, "volume_Å3_per_atom": 30.83, "magnetic_order": "none", "formation_energy_with_spin_orbit_eV_per_atom": -0.79, "band_gap_with_spin_orbit_eV": 2.48, "least_direct_gap_with_spin_orbit_eV": 2.53, "dimensions_of_bonding": 3, "is_polar": false, "nearest_neighbours_Å": {"Cu–Br": 2.34, "Zn–Br": 2.35, "Tl–Br": 3.3}, "neighbours": {"Tl": "8 Br (6 at 3.30 to 3.44 and 2 at 3.89 Å)", "Cu": "4 Br (2 at 2.34 and 2 at 2.63 Å, the nearest two 145° apart) [CuBr₄, with angles of 98, 101, 113 and 145°]", "Zn": "4 Br at 2.35 to 2.48 Å [ZnBr₄ tetrahedron, angles 99 to 119°]", "Br1": "1 Cu at 2.34 Å, 1 Zn at 2.39 Å (Cu–Br–Zn 107°) and 1 Tl at 3.44 Å", "Br2": "1 Zn at 2.35 Å and 3 Tl (1 at 3.30, 1 at 3.34 and 1 at 3.89 Å)", "Br3": "2 Zn at 2.45 and 2.48 Å and 1 Cu at 2.63 Å"}, "shortest_distances_of_other_pairs_Å": {"Cu–Zn": 3.79, "Zn–Zn": 3.95}, "lowest_mixture_of_other_formulas": [{"formula": "ZnBr2", "space_group": "I4_1/acd", "share_of_atoms": 0.45, "formation_energy_eV_per_atom": -1.011, "structure_is_from": "the Materials Project"}, {"formula": "Tl2ZnBr4", "space_group": "P2_1/m", "share_of_atoms": 0.35, "formation_energy_eV_per_atom": -0.998, "structure_is_by_analogy": true}, {"formula": "Cu3Br4", "space_group": "P-43m", "share_of_atoms": 0.175, "formation_energy_eV_per_atom": -0.405, "structure_is_from": "OQMD"}, {"formula": "Cu", "share_of_atoms": 0.025}], "energy_above_that_mixture_meV_per_atom": 65}, "notes_on_the_results": {"notes": ["DFT reaches this structure both by itself and after a learned potential has taken the relaxation's first steps. No distortion of lower symmetry was looked for, except any that an order of spins or orbitals brings, so the crystal may be unstable against one.", "The crystal's relaxation moved far from the starting structure.", "Through its 8 Br, Tl shares faces with 2 Tl, edges with 2 Tl, and corners with 2 Cu and 8 Zn. Through its 4 Br, Cu shares corners with 2 Tl and 6 Zn. Through its 4 Br, Zn shares corners with 4 Tl, 3 Cu and 2 Zn (Zn–Br–Zn 106°).", "The crystal's strongest bonds, judged by their lengths, formed layers before its relaxation, and now form a three-dimensional network. A bond that joins them, Tl–Br, has shortened from 3.82 to 3.44 Å.", "No moments survive from a start with parallel spins.", "The band gap is indirect, from the zone-boundary point k = (0, 1, 0) to a point near k = (0, 0.53, 0). At their nearest, the two edges' k-points lie 0.20 Å⁻¹ apart. The least direct gap lies at a point near k = (0, 0.53, 0). Here k is in the reciprocal axes of the conventional cell."], "on_the_method": {"known_error": "On compounds with a large volume per atom in our tests, it missed measured formation enthalpies by 0.06 eV per atom and volumes by 1.7% on average. Its competing phases and elements may have used any of our builds. Put on one zero, their energies agreed within 0.13 meV per atom in nine of ten, but about one magnetic run in fifty ended in another state."}}, "run_times": {"relaxation_and_ground_state": ["The learned potential PET-MAD, first guess at the structure, which DFT may not use (20 atoms): 16 s on 4 vCPUs (AMD EPYC).", "Our DFT code, r²SCAN+rVV10 single point, 2 runs (20 atoms, spin-polarised): 10 s (18 k-points) and 14 s (16 k-points) on 16 vCPUs (Intel Xeon).", "Our DFT code, r²SCAN+rVV10 single point (20 atoms, 12 k-points): 17 s on 4 vCPUs (Intel Xeon).", "Our DFT code, r²SCAN+rVV10 relaxation, 4 runs (20 atoms): from 5 s (12 k-points, 2 steps) to 32 s (12 k-points, 11 steps) on 16 vCPUs (Intel Xeon), summing to 79 s.", "Our DFT code, r²SCAN+rVV10 single point with band energies, 2 runs (20 atoms, 16 k-points): 16 s (bands at 15 k-points) and 20 s (bands at 36 k-points) on 16 vCPUs (Intel Xeon).", "Our DFT code, r²SCAN+rVV10+SOC single point with band energies, 2 runs (20 atoms, 12 k-points): 25 s (bands at 10 k-points) and 43 s (with a search for the band edges over many further k-points) on 16 vCPUs (Intel Xeon).", "Together these used 57 vCPU-minutes."]}}